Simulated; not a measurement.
{"formula": "Sn3O(PO4)3", "space_group": "P2_1/m", "property": "relaxed structure and formation energy", "method": {"name": "r²SCAN", "program": "dft", "known_error": "On oxides and halides in our tests, it missed measured formation enthalpies by 0.07 eV per atom and volumes by 1% on average. Its competing phases and elements may have used any of our builds. Put on one zero, their energies agreed within 0.13 meV per atom in nine of ten, but about one magnetic run in fifty ended in another state."}, "notes": ["A learned potential took the relaxation's first steps, and DFT finished it. No distortion of lower symmetry was looked for, except any that an order of spins or orbitals brings, so the crystal may be unstable against one.", "The values with spin–orbit coupling rest on a further run, with no atom moved. All the others leave it out.", "The hull is built from a list of measured and predicted phases of these elements, in the same method. Most of those were relaxed by a learned potential and then loosely by DFT, which in a few left the potential's cell as it was.", "The states at the Fermi level are averaged over about 0.1 eV.", "A label such as Sn1 counts that element's sites, in the structure's order.", "The formation energy is relative to grey Sn, black P (measured enthalpies usually start from red P or else from white P, which lies higher) and O₂ molecules.", "Our list of phases has no other structure of this formula, so none was compared.", "The relaxed crystal is itself among the listed phases, one from the Materials Project."], "structure": {"cell": {"a": 7.609, "b": 6.544, "c": 10.941, "beta": 95.64}, "sites": [["Sn", "2a", 0, 0, 0], ["Sn", "2e", 0.2385, 0.25, 0.5417], ["Sn", "2e", 0.6437, 0.25, 0.7991], ["P", "2e", 0.2379, 0.25, 0.2253], ["P", "2e", 0.3115, 0.25, 0.8793], ["P", "2e", 0.799, 0.25, 0.5215], ["O", "2e", 0.0757, 0.25, 0.1177], ["O", "2e", 0.1552, 0.25, 0.3445], ["O", "2e", 0.3593, 0.25, 0.7433], ["O", "2e", 0.4986, 0.25, 0.9475], ["O", "2e", 0.6639, 0.25, 0.6196], ["O", "2e", 0.8772, 0.25, 0.9102], ["O", "2e", 0.9839, 0.25, 0.5917], ["O", "4f", 0.2088, 0.0558, 0.906], ["O", "4f", 0.237, 0.5661, 0.5634], ["O", "4f", 0.3448, 0.061, 0.2]], "relaxed_in": "r²SCAN", "before_relaxation": {"source": "a calculated one from the Materials Project", "space_group": "P2_1/m", "cell": {"a": 7.75, "b": 6.622, "c": 11.053, "beta": 97.07}, "sites": [["Sn", "2a", 0, 0, 0], ["Sn", "2e", 0.2181, 0.25, 0.5493], ["Sn", "2e", 0.6374, 0.25, 0.7975], ["P", "2e", 0.2513, 0.25, 0.2281], ["P", "2e", 0.3085, 0.25, 0.8807], ["P", "2e", 0.7814, 0.25, 0.5205], ["O", "2e", 0.0838, 0.25, 0.1215], ["O", "2e", 0.1772, 0.25, 0.3488], ["O", "2e", 0.3483, 0.25, 0.7428], ["O", "2e", 0.4981, 0.25, 0.9463], ["O", "2e", 0.6437, 0.25, 0.6135], ["O", "2e", 0.8747, 0.25, 0.9087], ["O", "2e", 0.9642, 0.25, 0.5967], ["O", "4f", 0.21, 0.0553, 0.9076], ["O", "4f", 0.2494, 0.5661, 0.5655], ["O", "4f", 0.357, 0.0624, 0.2027]]}}, "values": {"formation_energy_eV_per_atom": -2.029, "energy_above_hull_meV_per_atom": 120, "cohesive_energy_eV_per_atom": 5.02, "band_gap_eV": 0.0, "states_at_fermi_level_per_eV_per_atom": 0.08, "unenhanced_sommerfeld_coefficient_mJ_per_K2_per_mol_of_atoms": 0.19, "density_g_per_cm3": 4.02, "volume_Å3_per_atom": 14.27, "magnetic_order": "none", "formation_energy_with_spin_orbit_eV_per_atom": -2.025, "band_gap_with_spin_orbit_eV": 0.0, "states_at_fermi_level_with_spin_orbit_per_eV_per_atom": 0.08, "dimensions_of_bonding": 3, "is_polar": false, "nearest_neighbours_Å": {"P–O": 1.5, "Sn–O": 1.99}, "neighbours": {"Sn1 and Sn3": "6 O at 1.99 to 2.19 Å [SnO₆ octahedron, uneven bonds, angles 68 to 116°]", "Sn2": "5 O at 2.06 to 2.30 Å [SnO₅ square pyramid]", "P1, P2 and P3": "4 O at 1.50 to 1.62 Å", "O1 and O3": "1 P at 1.57 to 1.62 Å and 2 Sn at 2.13 to 2.30 Å", "O2, O4, O5, O7, O8, O9 and O10": "1 P at 1.50 to 1.56 Å and 1 Sn at 1.99 to 2.19 Å (P–O–Sn 99 to 147°)", "O6": "3 Sn (1 at 2.05 and 2 at 2.08 Å)"}, "shortest_distances_of_other_pairs_Å": {"Sn–Sn": 3.27}, "lowest_mixture_of_other_formulas": [{"formula": "Sn5(PO4)6", "space_group": "R-3", "share_of_atoms": 0.921, "formation_energy_eV_per_atom": -2.174, "structure_is_by_analogy": true}, {"formula": "SnO2", "space_group": "P4_2/mnm", "share_of_atoms": 0.079, "formation_energy_eV_per_atom": -1.869, "structure_is_from": "the Materials Project"}], "energy_above_that_mixture_meV_per_atom": 120}, "notes_on_the_results": {"notes": ["Through its 6 O, Sn1 shares edges with 2 Sn, and corners with 2 Sn (Sn–O–Sn 127°) and 4 P. Through its 5 O, Sn2 shares corners with 1 Sn (Sn–O–Sn 124°) and 5 P. Through its 6 O, Sn3 shares an edge with 1 P, and corners with 3 Sn (Sn–O–Sn 124 to 127°) and 3 P. Through its 4 O, P1 shares corners with 5 Sn. Through its 4 O, P2 shares an edge with 1 Sn, and corners with 3 Sn. Through its 4 O, P3 shares corners with 4 Sn.", "No moments survive from a start with parallel spins.", "Its Fermi level lies about 0.7 eV above a gap of about 2.0 eV, with 2 electrons between them for every 38 atoms."]}, "run_times": {"relaxation_and_ground_state": ["The learned potential PET-MAD, first guess at the structure, which DFT may not use (38 atoms): 18 s on 4 vCPUs (Intel Xeon).", "r²SCAN single point, 4 runs (38 atoms): from 8 s (36 k-points, light settings) to 43 s (168 k-points) on 16 vCPUs (AMD EPYC), summing to 76 s.", "r²SCAN relaxation (38 atoms, 72 k-points, 12 steps): 62 s on 16 vCPUs (AMD EPYC).", "r²SCAN single point with band energies (38 atoms, 80 k-points, bands at 144 k-points): 55 s on 16 vCPUs (AMD EPYC).", "r²SCAN single point with density of states (38 atoms, 48 k-points, 384-point k-mesh for the density of states): 32 s on 16 vCPUs (AMD EPYC).", "r²SCAN+SOC single point with density of states (38 atoms, 48 k-points, 384-point k-mesh for the density of states): 2.3 min on 16 vCPUs (AMD EPYC).", "Together these used 98 vCPU-minutes."]}}